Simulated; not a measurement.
{"formula": "BAs", "crystal": "BAs", "space_group": "F-43m", "property": "how much a point defect lowers the lattice thermal conductivity", "of": {"defect": "a vacancy on B's site", "site": "4a (0, 0, 0)", "charge": -3, "unpaired_electrons": 0, "masses_amu": {"B": 10.8}, "1e20_per_cm3_as_percent_of_the_atoms": 0.14}, "series": ["Defects on B's site in BAs, at a charge of −3, as scatterers of heat", "A vacancy on B's site in BAs, at each charge, as a scatterer of heat", "A vacancy on B's site in different crystals, at a charge of −3, as a scatterer of heat"], "method": {"programs": "VASP 6.6.1 for the forces, phono3py 4.13 for three-phonon scattering and the Boltzmann equation, FourPhonon 1.3 for four-phonon scattering, and our own scripts for the sum over the three lowest branches, isotope scattering (by Tamura's formula), relaxations, force constants and T-matrix", "steps": ["The defect was relaxed in r²SCAN from only 3 starting structures, which ended within 0.01 eV of each other, and the lowest was kept, so a lower structure may have been missed. Its charge and spin were chosen to give a closed shell, and we haven't checked that this charge is the stable one at any Fermi level.", "It was relaxed in r²SCAN in supercells of 64 and 216 sites, and from r²SCAN's structure in HSE06 and in PBEsol in 64, each at that method's own lattice constants, in a uniform background charge. Since one k-point can distort a defect in the small supercell, r²SCAN relaxed it there with 4 symmetric ones, and the force that one alone then leaves was taken out of the other two methods' relaxations. Its distances and stretching constants are given for the large supercell in r²SCAN, and for the small one in the other two.", "In each of those, force constants were calculated for the first neighbours of the vacant site, and for any far-moved or spin-bearing atoms and their neighbours, by moves of ±0.02 Å, with symmetry used for equivalent atoms. In r²SCAN's small supercell that was done for the nearest 16 atoms, out to about the second neighbours, and every method takes the outer ones' part from there. HSE06 and PBEsol take the change from the small supercell to the large one from r²SCAN. Further out, to about 9 Å, the change in the force constants comes from the defect's strain and the pure crystal's third-order constants.", "Each phonon's rate of scattering is the T-matrix's, which holds to all orders for one defect in an endless crystal (after Mingo and others, 2010). It's averaged over the defect's orientations, multiplied by the concentration, and added to the phonon's other rates. A rate that is given for a frequency is a weighted mean over the phonons within about 12% of it, each scaled to it as the fourth power (or within about 20% and as the square, for the pure crystal's). So near a sharp resonance it can be far from the rate at that very frequency. Mass and bonds interfere, so their separate parts don't add up to the whole. A resonance here is a frequency at which one scattering channel's phase shift rises through an odd multiple of π/2, where that channel scatters as strongly as it can. It may be sharp or very broad, and is counted only if the shift goes on by at least 0.1π before it falls back. The shifts are found with the crystal's spectrum smoothed over about 0.2% of its highest frequency, so a resonance that needs a sharper feature of that spectrum, such as a flat band's edge, isn't counted. In 200 tests on coarser grids of frequencies and wavevectors, 96% gave the same result within 3%. In the others the lowest resonance moved by up to 60%, or was found on only one grid.", "The pure crystal was relaxed in each method, at 0 K and with no thermal expansion. HSE06's was relaxed in r²SCAN with the hybrid's change in the forces and stress added, as found in a supercell of 64 atoms.", "Its harmonic force constants come from moving each atom by ±0.02 Å, in r²SCAN in a supercell of 216 atoms. HSE06's and PBEsol's are those, plus the method's own difference from r²SCAN in 64 atoms. Each supercell has one k-point, away from Γ, and a cutoff of 420 eV. The dipoles' long-range part has VASP's Born charges in PBEsol, and the electronic permittivity in r²SCAN from our DFT code.", "Its third- and fourth-order constants were fitted to the forces in small, randomly shaken supercells, in r²SCAN and in PBEsol. HSE06 has no fit of its own. It takes r²SCAN's, with the third order multiplied by 1.04, the ratio of the two methods' cubic forces in one shaken supercell.", "The conductivity is the lattice's alone, with three-phonon, four-phonon and natural isotope scattering, and is a mean over directions unless one is named. Relaxation times were summed over a mesh of 29,791 wavevectors, except in the three lowest branches, which our own script summed over 6,000 distinct ones that crowd towards Γ. There the three- and four-phonon rates are interpolated, with the three-phonon ones near Γ calculated on meshes two and four times as fine. For longer waves than were calculated, both are taken to fall as the square of the frequency. What the full solution of the Boltzmann equation adds to the relaxation times' result was taken from a mesh of 9,261 wavevectors, and the tunnelling between branches was added."], "known_error": "This method missed our pass mark against measurements at 300 K. For 11 impurities that give few free carriers, r²SCAN's added thermal resistivity is typically off by a factor of 1.6, either way, where the mark was 1.5. The worst three are off by 2.5 to 3, and the conductivity itself typically by 22%. Of 21 pairs of their samples that differ clearly, 15 are in the right order. A twelfth impurity gave no result. It's much worse for dopants that give free carriers. For five in Si, 3C-SiC and GaN, the measured added resistivity is typically four times r²SCAN's, and can be far more, probably because the carriers' own scattering is left out. So these values aren't those of a crystal with that many free carriers. The change in the force constants is cut off beyond the nearest atoms, in every method alike. Against r²SCAN's own forces for a frozen sound wave, on ten dopants, that put the bonds' part of the scattering off by about 10% in the middle of the acoustic band, and by a typical factor of 1.5 (2.7 at worst) at the lowest frequencies tested, either way. Against published calculations of 12 defects, r²SCAN's added resistivity is within 40% for nine. For three shallow dopants it's about two to four times smaller than theirs, which we haven't explained."}, "results": {"r²SCAN": {"mean_conductivity_at_300_K_without_free_carriers_W_per_m_K": {"pure": 1450, "1e17 per cm³": 1390, "1e18 per cm³": 1070, "1e19 per cm³": 390, "1e20 per cm³": 105, "1e21 per cm³": 35.4}, "defects_per_cm3_that_lower_it_by": {"a tenth": 3e+17, "half": 3.1e+18}, "with_1e20_defects_per_cm3": {"fall_at_300_K_percent": 93, "added_thermal_resistivity_at_300_K_m_K_per_kW": 8.8, "other_conductivities_W_per_m_K": {"at 200 K": {"pure": 2620, "with_defects": 147}, "at 400 K": {"pure": 882, "with_defects": 87.1}, "at 600 K": {"pure": 435, "with_defects": 69.0}, "with boundaries that limit free paths to 20 nm, at 300 K": {"pure": 24.7, "with_defects": 16.0}, "with boundaries that limit free paths to 100 nm, at 300 K": {"pure": 111, "with_defects": 35.2}, "with boundaries that limit free paths to 1000 nm, at 300 K": {"pure": 617, "with_defects": 59.8}}, "below_which_half_of_the_heat_is_carried_by_relaxation_times_at_300_K": {"frequency_THz": {"pure": 5.7}, "free_path_nm": {"pure": 870}}, "mean_scattering_rates_of_phonons_at_300_K_per_ns": {"1.5 THz": {"by_the_defects": 0.72, "in_the_pure_crystal": 3.8}, "2 THz": {"by_the_defects": 2.5, "in_the_pure_crystal": 7.9}, "3 THz": {"by_the_defects": 19, "in_the_pure_crystal": 8.1}, "4 THz": {"by_the_defects": 130, "in_the_pure_crystal": 4.7}, "6 THz": {"by_the_defects": 89, "in_the_pure_crystal": 3.8}, "8 THz": {"by_the_defects": 74, "in_the_pure_crystal": 9.2}}}, "lowest_resonance": {"frequency_THz": 5.0}, "the_neighbours_of_the_empty_site": [{"to": "4 As", "distance_Å": 1.97}], "B's_neighbours_in_the_pure_crystal": [{"to": "4 As", "distance_Å": 2.07, "stretching_constant_eV_per_Å2": 8.2}]}, "HSE06": {"mean_conductivity_at_300_K_without_free_carriers_W_per_m_K": {"pure": 1620, "1e17 per cm³": 1550, "1e18 per cm³": 1170, "1e19 per cm³": 414, "1e20 per cm³": 112, "1e21 per cm³": 37.4}, "defects_per_cm3_that_lower_it_by": {"a tenth": 2.7e+17, "half": 2.8e+18}, "with_1e20_defects_per_cm3": {"fall_at_300_K_percent": 93, "added_thermal_resistivity_at_300_K_m_K_per_kW": 8.3, "other_conductivities_W_per_m_K": {"at 200 K": {"pure": 2810, "with_defects": 158}, "at 400 K": {"pure": 1010, "with_defects": 92.1}, "at 600 K": {"pure": 505, "with_defects": 73.1}, "with boundaries that limit free paths to 20 nm, at 300 K": {"pure": 25.3, "with_defects": 16.4}, "with boundaries that limit free paths to 100 nm, at 300 K": {"pure": 114, "with_defects": 36.3}, "with boundaries that limit free paths to 1000 nm, at 300 K": {"pure": 657, "with_defects": 62.6}}, "below_which_half_of_the_heat_is_carried_by_relaxation_times_at_300_K": {"frequency_THz": {"pure": 5.8}, "free_path_nm": {"pure": 960}}, "mean_scattering_rates_of_phonons_at_300_K_per_ns": {"1.5 THz": {"by_the_defects": 0.66, "in_the_pure_crystal": 3.2}, "2 THz": {"by_the_defects": 2.3, "in_the_pure_crystal": 6.8}, "3 THz": {"by_the_defects": 17, "in_the_pure_crystal": 7.6}, "4 THz": {"by_the_defects": 120, "in_the_pure_crystal": 4.7}, "6 THz": {"by_the_defects": 94, "in_the_pure_crystal": 3.5}, "8 THz": {"by_the_defects": 76, "in_the_pure_crystal": 8.4}}}, "lowest_resonance": {"frequency_THz": 5.1}, "the_neighbours_of_the_empty_site": [{"to": "4 As", "distance_Å": 1.96}], "B's_neighbours_in_the_pure_crystal": [{"to": "4 As", "distance_Å": 2.06, "stretching_constant_eV_per_Å2": 8.9}]}, "PBEsol": {"mean_conductivity_at_300_K_without_free_carriers_W_per_m_K": {"pure": 1250, "1e17 per cm³": 1210, "1e18 per cm³": 957, "1e19 per cm³": 373, "1e20 per cm³": 104, "1e21 per cm³": 34.5}, "defects_per_cm3_that_lower_it_by": {"a tenth": 3.5e+17, "half": 3.6e+18}, "with_1e20_defects_per_cm3": {"fall_at_300_K_percent": 92, "added_thermal_resistivity_at_300_K_m_K_per_kW": 8.8, "other_conductivities_W_per_m_K": {"at 200 K": {"pure": 2250, "with_defects": 147}, "at 400 K": {"pure": 770, "with_defects": 85.7}, "at 600 K": {"pure": 382, "with_defects": 67.4}, "with boundaries that limit free paths to 20 nm, at 300 K": {"pure": 24.3, "with_defects": 15.7}, "with boundaries that limit free paths to 100 nm, at 300 K": {"pure": 108, "with_defects": 34.1}, "with boundaries that limit free paths to 1000 nm, at 300 K": {"pure": 569, "with_defects": 57.9}}, "below_which_half_of_the_heat_is_carried_by_relaxation_times_at_300_K": {"frequency_THz": {"pure": 5.4}, "free_path_nm": {"pure": 840}}, "mean_scattering_rates_of_phonons_at_300_K_per_ns": {"1.5 THz": {"by_the_defects": 0.86, "in_the_pure_crystal": 3.5}, "2 THz": {"by_the_defects": 3.0, "in_the_pure_crystal": 7.3}, "3 THz": {"by_the_defects": 25, "in_the_pure_crystal": 6.9}, "4 THz": {"by_the_defects": 150, "in_the_pure_crystal": 4.9}, "6 THz": {"by_the_defects": 83, "in_the_pure_crystal": 4.0}, "8 THz": {"by_the_defects": 70, "in_the_pure_crystal": 11}}}, "lowest_resonance": {"frequency_THz": 4.9}, "the_neighbours_of_the_empty_site": [{"to": "4 As", "distance_Å": 1.94}], "B's_neighbours_in_the_pure_crystal": [{"to": "4 As", "distance_Å": 2.07, "stretching_constant_eV_per_Å2": 8.4}]}}, "agreement": "At 300 K, 1e20 of these defects per cm³ lower the mean conductivity by 93% in r²SCAN, 93% in HSE06 and 92% in PBEsol. So the methods agree closely on the added resistivity, whose largest value is 1.06 times the smallest. The lowest resonance is at 5.0 THz in r²SCAN, 5.1 THz in HSE06 and 4.9 THz in PBEsol.", "structure": {"host": {"cell_in_Å": {"r²SCAN": {"a": 4.787}, "HSE06": {"a": 4.768}, "PBEsol": {"a": 4.778}}, "sites_in_r²SCAN": [["B", "4a", 0.0, 0.0, 0.0], ["As", "4c", 0.25, 0.25, 0.25]], "starting_structure": "a measured one from the Crystallography Open Database"}, "nearby_atoms_in_r²SCAN_in_Å_from_the_empty_site_with_x_along_a_and_y_in_the_plane_of_a_and_b": [["As", 1.14, 1.14, 1.14], ["As", -1.14, -1.14, 1.14], ["As", -1.14, 1.14, -1.14], ["As", 1.14, -1.14, -1.14], ["B", 2.38, 2.38, 0.04], ["B", -2.38, -2.38, 0.04], ["B", -2.38, 0.04, -2.38], ["B", -0.04, 2.38, -2.38], ["B", 2.38, 0.04, 2.38], ["B", -0.04, -2.38, 2.38], ["B", 2.38, -2.38, -0.04], ["B", 0.04, -2.38, -2.38], ["B", 2.38, -0.04, -2.38], ["B", -2.38, 2.38, -0.04], ["B", -2.38, -0.04, 2.38], ["B", 0.04, 2.38, 2.38]]}, "notes": {"on all the methods": ["These values are for this defect alone, spread at random, with no clusters or precipitates. The higher concentrations may be far more than the crystal can dissolve.", "A charged defect comes with free carriers or with other defects that balance its charge, and their own scattering is left out, as is any heat that carriers conduct. For a shallow dopant, the free carriers can scatter more than the dopant does.", "Spin–orbit coupling is left out.", "In r²SCAN, the added resistivity at 1e20 per cm³ changes by 5.2% without the finest mesh of wavevectors, by relaxation times, and by 2.3% if the second neighbours' own force constants come from the strain alone.", "In the small supercell, one k-point leaves a force of up to 0.21 eV/Å in r²SCAN on the structure that was relaxed with several. So the defect feels its periodic images strongly there, and the other methods' differences from r²SCAN are less sure.", "The pure crystal's own force constants and scattering rates were calculated once beforehand, in 80 core-hours, which the runs below leave out.", "VASP prints its BRMIX warning once in a charged cell's first, rough run, since that starts from neutral atoms' density. That one is harmless."], "on r²SCAN": ["Left free, it lost some of the symmetry of r²SCAN's structure in the small supercell, but gained only 2 meV by that. The single k-point lacks that symmetry too and is the likely cause, so it was relaxed again with the symmetry held, and that is the structure used."]}, "run_times": ["r²SCAN relaxation in VASP, 5 runs (63 to 215 atoms): 157 to 325 s each on 32 vCPUs (AMD EPYC, Intel Xeon).", "r²SCAN relaxation in VASP (63 atoms): 33 s on 16 vCPUs (Intel Xeon).", "r²SCAN force constants in VASP (63 atoms): 328 s on 16 vCPUs (AMD EPYC).", "the change in the force constants, and the supercell's stability, 4 runs: 1 to 2 s each on 4 vCPUs (AMD EPYC).", "r²SCAN force constants in VASP (215 atoms): 795 s on 32 vCPUs (AMD EPYC).", "the T-matrix, and the Boltzmann equation in phono3py, 3 runs: 278 to 427 s each on 16 vCPUs (AMD EPYC, Intel Xeon).", "the scattering's phase shifts, for any resonances, 3 runs: 101 to 107 s each on 16 vCPUs (AMD EPYC).", "HSE06 relaxation in VASP (63 atoms): 233 s on 16 vCPUs (AMD EPYC).", "HSE06 force constants in VASP (63 atoms): 510 s on 16 vCPUs (AMD EPYC).", "PBEsol relaxation in VASP (63 atoms): 45 s on 16 vCPUs (AMD EPYC).", "PBEsol force constants in VASP (63 atoms): 61 s on 16 vCPUs (Intel Xeon)."]}